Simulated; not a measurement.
{"formula": "Tl4NpS4", "space_group": "C2/m", "property": "effective masses", "method": {"name": "r²SCAN+rVV10 without spin–orbit coupling or phonons, as the bare bands' conductivity masses, averaged over each edge's carriers at 300 K", "program": "The DFT code and BoltzTraP2 26.3.1", "known_error": "We have no test on magnets or on bands as narrow as its electrons', whose masses depend strongly on the functional, and whose real carriers often hop as small polarons."}, "notes": ["A carrier's mass is the harmonic mean over directions.", "The distance to the next band is the least at one k-point, among the states within 0.1 eV of the edge.", "A density-of-states mass is that of one band with both spins which would hold as many carriers.", "The moments are held in their order, which a real crystal may have lost at 300 K. Another order, even of nearly the same energy, can halve or double a heavy mass.", "In reality an actinide's 5f bands are much changed by spin–orbit coupling and by correlation, which are left out, so the figures for any edge that is made of them are only a rough guide.", "Coordinates of k are in the reciprocal axes of the conventional cell.", "The remaining notes are on the crystal's structure and ground state.", "A partly filled 5f shell has several states in r²SCAN, and a calculation can end in one that is up to 0.1 eV per atom above the lowest, with another gap and another ranking of the magnetic orders.", "The ground state's moments on neptunium are the spins alone, without the orbital moments that spin–orbit coupling brings. The real moments on neptunium, and their order, may be quite different, or they may vanish.", "r²SCAN puts the filled 5f levels of neptunium too high and the empty ones too low, so the real gap may be much wider than r²SCAN's.", "r²SCAN+rVV10 can choose the wrong magnetic order, or give one to a crystal that really has none."], "caution": "Some of these results are doubtful; see the notes after them.", "values": {"electron_mass_mₑ": 5.4, "electron_masses_by_direction_mₑ": {"along b": 3.0, "at 7° from [10−1]": 8.0, "at 11° from [101]": 9.9}, "electron_mass_within_layers_mₑ": 4.6, "electron_density_of_states_mass_mₑ": 5.9, "effective_density_of_conduction_states_at_300_K_per_cm3": 3.6e+20, "conduction_bottom_at": "near k = (0.92, 0.35, −0.08)", "distance_to_the_next_conduction_band_of_its_spin_eV": 0.01, "distance_to_the_conduction_bottom_of_the_other_spin_eV": 0.59, "hole_mass_mₑ": 0.82, "hole_masses_by_direction_mₑ": {"at 10° from a": 0.5, "along b": 0.71, "at 10° from the normal to the ab plane": 3.9}, "hole_mass_within_layers_mₑ": 1.2, "hole_density_of_states_mass_mₑ": 0.66, "effective_density_of_valence_states_at_300_K_per_cm3": 1.3e+19, "valence_top_at": "Γ", "distance_to_the_next_valence_band_of_its_spin_eV": 0.32, "distance_to_the_valence_top_of_the_other_spin_eV": 0.35}, "structure": {"cell": {"a": 13.829, "b": 4.074, "c": 10.367, "beta": 121.58}, "sites": [["Tl", "4i", 0.19, 0, 0.7629], ["Tl", "4i", 0.4181, 0, 0.6013], ["Np", "2a", 0, 0, 0], ["S", "4i", 0.1694, 0, 0.2889], ["S", "4i", 0.396, 0, 0.0574]], "relaxed_in": "r²SCAN+rVV10", "starting_structure": "a calculated one from the Alexandria database"}, "ground_state": {"method": "r²SCAN+rVV10", "program": "dft", "energy_above_hull_meV_per_atom": 0, "magnetic_order": "ferromagnetic", "kind_of_order_is_decided_in_this_method": false}, "notes_on_the_results": {"notes": ["HSE06 puts the conduction bottom at zone-boundary point k = (0.5, 0.5, 0), so the electrons' masses may differ from these.", "The gap of these bands, 0.79 eV, is well under HSE06's, 1.60, so their edges may be other states than the real ones, or have other shapes.", "The remaining notes are on the crystal's structure and ground state.", "The magnetic order is undecided, since the lowest states are too close to rank with confidence.", "The gap depends on the order: in r²SCAN+rVV10 and on the same k-points, another state, with opposed spins and no net moment, has a gap that is 0.05 eV wider."]}, "run_times": {"this_property": ["r²SCAN+rVV10 single point with band energies, 7 runs (9 atoms, 192 k-points, spin-polarised): from 42 s (bands at 65 k-points) to 1.8 min (bands at 260 k-points) on 16 vCPUs, summing to 8.4 min.", "BoltzTraP2, band interpolation and Boltzmann transport (9 atoms, 8 bands, 637 irreducible k-points): 28 s on 4 vCPUs (AMD EPYC).", "Together these used 2.3 vCPU-hours."]}}